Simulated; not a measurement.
{"formula": "Ca2B2O5", "space_group": "P2_12_12_1", "property": "band gap", "method": {"name": "HSE06, without phonons or spin–orbit coupling, but for the values that name the coupling", "program": "dft"}, "notes": ["Coordinates of k are in the reciprocal axes of the conventional cell."], "values": {"band_gap_eV": 6.55, "gap_type": "indirect", "valence_top_at": "zone-boundary point k = (0, 0.5, 0.5)", "conduction_bottom_at": "Γ", "least_direct_gap_eV": 6.66, "least_direct_gap_at": "Γ", "band_gap_with_spin_orbit_eV": 6.55}, "structure": {"cell": {"a": 3.545, "b": 6.342, "c": 19.219}, "sites": [["Ca", "4a", 0.2044, 0.1985, 0.2893], ["Ca", "4a", 0.2024, 0.0583, 0.5619], ["B", "4a", 0.1438, 0.4987, 0.5825], ["B", "4a", 0.1845, 0.2844, 0.8437], ["O", "4a", 0.0017, 0.2021, 0.9039], ["O", "4a", 0.188, 0.5151, 0.3523], ["O", "4a", 0.2004, 0.4422, 0.5153], ["O", "4a", 0.2072, 0.3599, 0.635], ["O", "4a", 0.2092, 0.1748, 0.7831]], "relaxed_in": "r²SCAN", "starting_structure": "a measured one from the Crystallography Open Database"}, "ground_state": {"method": "r²SCAN", "program": "dft", "energy_above_hull_meV_per_atom": 0, "band_gap_eV": 5.4, "magnetic_order": "none"}, "notes_on_the_results": {"notes": ["Spin–orbit coupling doesn't change the gap in r²SCAN on this structure, and so is taken not to change HSE06's."], "on_the_method": {"known_error": "In our tests on 19 crystals other than halides to which it gave over 6 eV, HSE06 missed the measured gap, mostly an edge of absorption, by 0.65 eV on average, and was usually too narrow."}}, "run_times": {"this_property": ["HSE06 single point with band energies (36 atoms, 18 k-points, bands at 1 k-point): 1.7 min on 16 vCPUs (AMD EPYC).", "r²SCAN+SOC single point with band energies (36 atoms, 24 k-points, with a search for the band edges): 33 min on 16 vCPUs (Intel Xeon).", "Together these used 9.4 vCPU-hours.", "Of these, the runs added for a study of the band edges with spin–orbit coupling used 8.9 vCPU-hours."]}}